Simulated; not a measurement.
{"formula": "Na2SrP2S6·8H2O", "space_group": "C2/c", "property": "refractive index and optical absorption", "method": {"name": "r²SCAN+rVV10 by independent particles, moved to HSE06's gap, without excitons, local fields, phonons or spin–orbit coupling", "program": "dft", "known_error": "In our tests on 54 crystals with direct gaps over 1.2 eV, it missed the refractive index measured below the gap by 3% on average, while Abbe numbers were about a quarter too high, and absorption near the edge was often only half the measured."}, "notes": ["Local fields would lower the index and the absorption most for light polarised perpendicular to its layers. In our tests on four layered semiconductors, that index less the one within the layers was 0.2 to 0.6 too high, so a large birefringence may be half the real one, and a small one many times too small or of the wrong sign.", "Coordinates of k are in the reciprocal axes of the conventional cell.", "The remaining notes are on the crystal's structure and ground state.", "The gap in r²SCAN+rVV10 is typically 20 to 30% too narrow, by our tests."], "values": {"refractive_index_at_long_wavelengths": 1.85, "electronic_permittivity": 3.42, "refractive_index_at_589_nm": 1.89, "refractive_index_at_589_nm_by_polarisation": {"at 28° from c": 1.86, "at 54° from a": 1.91, "along b": 1.91}, "birefringence_at_long_wavelengths": 0.05, "birefringence_at_589_nm": 0.052, "abbe_number": 26, "onset_of_direct_absorption_at_1_per_μm_eV": 4.7, "onset_above_band_gap_eV": 0.18, "onset_of_direct_absorption_at_10_per_μm_eV": 4.98, "direct_absorption_at_589_nm_per_μm": 0, "efficiency_of_an_ideal_solar_cell_0.5_μm_thick_by_direct_absorption_percent": 0.0}, "structure": {"cell": {"a": 14.652, "b": 9.267, "c": 14.115, "beta": 115.15}, "sites": [["Na", "4c", 0.25, 0.25, 0], ["Na", "4e", 0, 0.1785, 0.25], ["Sr", "4e", 0, 0.7444, 0.25], ["H", "8f", 0.0512, 0.0108, 0.9212], ["H", "8f", 0.042, 0.3117, 0.9801], ["H", "8f", 0.0654, 0.0259, 0.6249], ["H", "8f", 0.0892, 0.4417, 0.9501], ["H", "8f", 0.1408, 0.4469, 0.6944], ["H", "8f", 0.1488, 0.4867, 0.2959], ["H", "8f", 0.2043, 0.069, 0.8291], ["H", "8f", 0.2227, 0.2146, 0.7841], ["P", "8f", 0.201, 0.2371, 0.5431], ["O", "8f", 0.0088, 0.0303, 0.6444], ["O", "8f", 0.0865, 0.3352, 0.9463], ["O", "8f", 0.0991, 0.4733, 0.7303], ["O", "8f", 0.1894, 0.1729, 0.8253], ["S", "8f", 0.0679, 0.3274, 0.4497], ["S", "8f", 0.1891, 0.0221, 0.5647], ["S", "8f", 0.2214, 0.1636, 0.3168]], "relaxed_in": "r²SCAN+rVV10", "starting_structure": "a measured one from the Crystallography Open Database"}, "ground_state": {"method": "r²SCAN+rVV10", "program": "dft", "energy_above_hull_meV_per_atom": 15, "magnetic_order": "none"}, "notes_on_the_results": {"notes": ["Every transition is moved up by 0.79 eV, which makes the least direct gap 4.52 eV, as in HSE06. That is also its band gap.", "The transition across r²SCAN+rVV10's least direct gap, at the zone-boundary point k = (1, 0, 0), is weak: its Kane energy 2|p|²/m is 0.04 eV, as a mean over polarisations. The first transition at that point whose mean Kane energy is 1 eV or more lies 0.49 eV higher.", "The polarisations' onsets lie close together: their spread, from where one reaches 1 per μm to where all do, is 0.06 eV.", "Up to 12 eV, the mean ε₂, smoothed by 0.1 eV, has peaks of 4.3 at 6.0 eV, 4.2 at 7.8 eV and 6.0 at 9.1 eV.", "The onsets share the error of HSE06's gap. In our tests on crystals other than halides to which it gave 4 to 6 eV, HSE06 missed 14 measured band gaps by 0.4 eV on average, nearly always too narrow, and 28 edges of absorption by as much, either way."]}, "run_times": {"this_property": ["HSE06 single point with band energies (70 atoms, 9 k-points, bands at 5 k-points): 35 s on 32 vCPUs (AMD EPYC).", "r²SCAN+rVV10 single point with independent-particle optics (70 atoms, 24 k-points, 341 bands, k·p interpolation between the k-points): 94 s on 16 vCPUs (AMD EPYC).", "r²SCAN+rVV10 single point with independent-particle optics (70 atoms, 24 k-points, 1 k-point for the optics, 124 empty bands): 47 s on 16 vCPUs (AMD EPYC).", "Together these used 56 vCPU-minutes."]}}